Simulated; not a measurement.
{"formula": "HfC", "space_group": "Fm-3m", "property": "the elastic constants, and the bulk, shear and Young's moduli", "method": {"name": "small strains, starting from the crystal as relaxed in optB88-vdW", "program": "VASP 6.6.1", "run_in": "optB88-vdW", "as_run": ["VASP strained the relaxed crystal, in optB88-vdW."], "in_general": "The cell is strained slightly along each independent direction, its atoms are relaxed, and the elastic constants are read from the stresses, in the ground state's own method and magnetic order. The moduli are Hill's means for a dense polycrystal at 0 K. They say how a perfect crystal gives at first, and nothing of when it yields or breaks. Our DFT code, VASP or ABINIT gives the forces and stresses, and our own scripts fit the constants to them. Outside our DFT code they also relax the atoms, and they correct VASP's stress for its cutoff."}, "notes": ["VASP strained the relaxed crystal, in optB88-vdW."], "structure": {"cell": {"a": 4.65}, "sites": [["Hf", "4a", 0, 0, 0], ["C", "4b", 0.5, 0.5, 0.5]], "relaxed_in": "optB88-vdW", "starting_structure": "a calculated one from the Materials Project"}, "values": {"bulk_modulus_in_GPa": 244, "shear_modulus_in_GPa": 184, "Young's_modulus_in_GPa": 442}, "notes_on_the_results": {"notes": ["Elastic constants in GPa (atoms relaxed under strains of about 2%): C₁₁ = 519, C₁₂ = 106, C₄₄ = 171.", "A polycrystal, by Hill's mean: bulk modulus 244 GPa, shear modulus 184 GPa, Young's modulus 442 GPa, Poisson's ratio 0.20."]}, "run_times": {"this_calculation": ["The learned potential PET-OMat, finite-difference Hessian to precondition DFT's relaxation, 2 runs (2 atoms): 1 s each on 4 vCPUs (AMD EPYC).", "VASP, optB88-vdW relaxation in a fixed cell for the elastic constants, 2 runs (2 atoms, 25×25×25 k-mesh, 1 step): 74 to 82 s each on 16 vCPUs.", "Together these used 42 vCPU-minutes."]}}